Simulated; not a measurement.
{"property": "capture of carriers at a defect's level", "host": "α-Al₂O₃", "formula": "Al2O3", "space_group": "R-3c", "defect": "Hf on a site of Al next to an interstitial H", "symbol": "Hf_Al–H_i", "level": "(-1/-2)", "method": "Every value is calculated by DFT, and not measured, in our plane-wave PAW DFT code. Each is under its method's name: the screened hybrid HSE06; DD-r²SCAN, which is r²SCAN with a share of 1/ε∞ = 0.322 of unscreened exact exchange; the middle-range hybrid HISS; or plain r²SCAN, whose gap is too narrow. The cell has 190 sites, on r²SCAN's lattice, with one mean-value k-point and smooth cutoffs centred on 510 eV (HSE06 and HISS) and 540 eV (DD-r²SCAN and r²SCAN). Each charge's start came from a search of many sites, shapes and spins in r²SCAN and HSE06, on an earlier build. HSE06 relaxed those starts. To find two states that a downhill path joins, one charge's structure is then given the other charge and relaxed. Each method relaxed both states at those spins, and followed each along the line through the minima, with closed shells kept unpolarised. Lower electronic states were searched for at both minima's structures, and not at the other points. The points take a looser SCF tolerance than the default, which moved a test's energy by under 0.2 meV. Where the carrier leaves its orbital on the defect, the difference of the two curves is extended as a straight line. Levels have Kumagai and Oba's correction (Phys. Rev. B 89, 195205), and count from that method's own band edges. The ions beyond the cell are added, as a second vibration that a point charge displaces, to the relaxation energies, Huang–Rhys factors, light, barriers and cross-sections. Cross-sections follow Alkauskas, Yan and Van de Walle (Phys. Rev. B 90, 075202), on each method's anharmonic curves. All take HSE06's electron–phonon coupling with the bands within 26 meV of the edge, uncorrected for the cell's charge, and a point charge's Sommerfeld factor at HSE06's harmonic mean mass. That analysis is by our own code. There is no spin–orbit coupling, dispersion term, vibrational entropy or narrowing of the gap by vibrations.", "lab_check": {"result": "This kind missed most of the marks that were set before it was compared with measurements. Only its levels passed. The figures are HSE06's, mostly for Si, Ge and GaN, and no gate oxide or silicon nitride was checked.", "levels": "Passed in HSE06 and DD-r²SCAN, and missed in the other two. 55 of 57 were found, and missed by 0.13 eV on average (10% of the gap), and by up to 0.67. DD-r²SCAN's missed by 0.13, HISS's by 0.18 and r²SCAN's by 0.28. Differences within a host missed by 0.14 eV, which is 90% of their mean size, though those over 0.2 eV had the right sign in 93% of pairs. The only three in oxides (Ga₂O₃ and ZnO) were all about 0.4 eV too shallow (34 to 71% of their depth). HSE06's gaps of GaN and AlN are 8% too narrow, and the other hybrids' 5 to 16% too wide. Oxides' gaps may be further off.", "relaxation_energies": "Missed. 20 were too large by 0.17 eV on average (53% of the measured mean), as an offset and not a factor, and the other hybrids' were larger still. In GaN about 0.07 eV of that comes from how the measured ones are defined. Changes within a host were good to 28%, and those over 0.1 eV had the right sign in 96% of pairs. Ten phonon energies were 37% too low, largely as they leave out the ions beyond the cell.", "light": "Missed. All 16 energies were too low, by 0.45 eV on average (17%; DD-r²SCAN's missed by 12% and HISS's by 11%) and by up to 1.3 in ZnO, though changes over 0.2 eV within a host all had the right sign. Ten widths in GaN were within 11% on average, but their order was unreliable.", "cross_sections": "Missed badly. 30 of 44 got a value. The 16 that release under three times their relaxation energy were off by a median factor of 10, and by up to 10⁵. The other 14 were off by a median factor of about 6,000, and by up to 10¹⁰ or more, nearly all too low, as were all 7 at attractive centres.", "barriers": "Missed. The cross-sections' own had a value for only 11, which missed by 0.02 eV on average, or as much as their size. Of the 16 classical barriers on the curves, 8 were under 0.1 eV, and the rest were 0.12 to 2.3 eV. So a high barrier or a small cross-section here doesn't show that the real capture is slow."}, "known_error": "A random sample, of 69 levels of 25 defects, was repeated in HSE06 in a cell about twice as large, at one k-point. In gaps over 2 eV the levels moved by 0.3% of the gap on average, the relaxation energies by 1.5% of their mean and the barriers by 5% of theirs. In narrower gaps those were 1.3%, 7% and 27%, the last mostly in a few cases. Cross-sections typically moved under twofold, but at worst by over 10⁵ (in Ge). By the later, fuller set of those repeats, about one in nine distances between the minima, and one in seven Huang–Rhys factors, moved by 10% or more. Searching 26 crossings in all coordinates changed their barriers by about 20% of their mean, and lowered 5 by over 0.1 eV. In a small cell, VASP's HSE06 repeated 172 sums of the two relaxation energies to 0.3% of their mean in the wider gaps, and to 0.5% in the narrower. In one more it ended in another electronic state, and was 55% higher. A barrier that rests on an extended curve is rough. Searching 61 defects again, with three times the random moves, found a lower state at 7 of their 183 stable charges (4%).", "definitions": "Q is the mass-weighted distance along the straight line from the higher charge's minimum (x = 0) to the lower's (x = 1). A charge's relaxation energy is its energy at the other's structure above its own minimum. Its phonon energy is from the cell's curvature along Q about that minimum, and its Huang–Rhys factor counts the phonons in its relaxation. A barrier on the curves is the least classical energy at which the two states meet, with the carrier at its band's edge. Tunnelling or a crossing off the line can make a real activation energy far lower, and a repulsive centre's field adds to it. Marcus's is (released − λ)²/4λ, for the mean relaxation energy λ, where the two are within twofold. A capture is inverted if it releases more than the final charge's relaxation energy. Light's energies are vertical ones, between the level and that band's edge. They're given where they lie in the gap and both charges keep the carrier on the defect, and don't show that it glows. A width is at half height, for a Gaussian. It takes one vibration along the line for all those in the cell, and so is narrower than they would give wherever soft and stiff ones both take part. A cross-section is for direct capture by many phonons alone, into one final structure, and is the coefficient over √(3kT/m), with the density-of-states mass. It leaves out capture through excited or hydrogen-like states, other vibrations, Auger capture and light, so a real one can be far larger. The carrier is taken to be in its band, though many oxides trap holes by themselves. A host's atom between the sites, with an empty site beside it, has sometimes just swung aside by about 1 Å, with its bonds whole. A small v is a vacancy.", "notes_with_values_in_HSE06_unless_they_name_another_method": ["Some of these results are doubtful; see the notes after them."], "band_gap_eV": {"HSE06": 8.11, "DD-r²SCAN": 10.15, "HISS": 9.45, "r²SCAN": 7.15}, "level_above_valence_band_eV": {"HSE06": 6.85, "DD-r²SCAN": 8.08, "HISS": 7.65, "r²SCAN": 6.14}, "distance_between_the_minima_u½Å": {"HSE06": 3.97, "DD-r²SCAN": 4.36, "HISS": 4.34, "r²SCAN": 4.95}, "longest_move_of_an_atom_Å": {"HSE06": 0.44, "DD-r²SCAN": 0.66, "HISS": 0.66, "r²SCAN": 0.61}, "part_of_each_relaxation_energy_from_ions_beyond_the_cell_eV": 0.39, "states": [{"charge": -1, "net_spin_μB": 1, "structure_in_HSE06": "One Hf lies 0.31 Å from a 6-fold site of Al, with 1 H at 1.81 Å, 6 O at 2.07 to 2.18 Å and 1 Al at 2.61 Å. One H lies between the sites, with 2 Al at 1.74 to 2.05 Å, 1 Hf at 1.81 Å and 3 O at 1.92 to 2.05 Å. Those two atoms are 1.81 Å apart. Of the host's other atoms, these have drawn apart: O–Al from 1.97 to 2.93 Å.", "relaxation_energy_eV": {"HSE06": 1.71, "DD-r²SCAN": 1.75, "HISS": 1.8, "r²SCAN": 1.68}, "phonon_energy_meV": {"HSE06": 30, "DD-r²SCAN": 36, "HISS": 37, "r²SCAN": 27}, "Huang_Rhys_factor": {"HSE06": 48.0, "DD-r²SCAN": 41.0, "HISS": 42.0, "r²SCAN": 52.0}}, {"charge": -2, "net_spin_μB": 0, "structure_in_HSE06": "One O lies between the sites, with 3 Al at 1.78 to 2.02 Å, 1 Hf at 2.05 Å, 1 H at 2.07 Å and 2 O at 2.21 to 2.33 Å. One Hf lies 0.42 Å from a 6-fold site of Al, with 1 H at 1.83 Å, 6 O at 2.05 to 2.26 Å and 1 Al at 2.56 Å. One H lies between the sites, with 1 Al at 1.65 Å and 1 Hf at 1.83 Å. A 4-fold site of O is empty, 1.21 Å from the O, 1.60 Å from the Hf and 1.06 Å from the H.", "relaxation_energy_eV": {"HSE06": 1.86, "DD-r²SCAN": 2.37, "HISS": 2.38, "r²SCAN": 1.64}, "phonon_energy_meV": {"HSE06": 44, "DD-r²SCAN": 51, "HISS": 51, "r²SCAN": 41}, "Huang_Rhys_factor": {"HSE06": 37.0, "DD-r²SCAN": 42.0, "HISS": 43.0, "r²SCAN": 34.0}}], "electron_capture": {"reaction": "Hf_Al–H_i(-1) + e⁻ → Hf_Al–H_i(-2)", "centre": "repulsive", "energy_released_eV": {"HSE06": 1.26, "DD-r²SCAN": 2.07, "HISS": 1.8, "r²SCAN": 1.01}, "barrier_on_the_curves_eV": {"HSE06": 0.07, "DD-r²SCAN": 0.02, "HISS": 0.07}, "Marcus's_barrier_eV": {"HSE06": 0.04, "DD-r²SCAN": 0.0, "HISS": 0.01, "r²SCAN": 0.06}, "absorbed_light_that_frees_the_carrier_eV": {"HSE06": 2.97, "DD-r²SCAN": 3.83, "HISS": 3.59, "r²SCAN": 2.69}, "direct_multiphonon_cross_section_at_300_K_cm²": {"HSE06": 6.9e-19}, "in_HSE06": {"coupling_eV_per_u½Å": 0.0058, "coupling_taken_at": "Hf_Al–H_i(-2)", "Sommerfeld_factor_at_300_K": 0.011, "coefficient_at_300_K_cm³_per_s": 1.3e-11, "cross_section_cm²": {"150 K": 1.1e-19, "450 K": 1.7e-18}, "its_activation_energy_near_300_K_eV": 0.06}}, "hole_capture": {"reaction": "Hf_Al–H_i(-2) + h⁺ → Hf_Al–H_i(-1)", "centre": "attractive", "energy_released_eV": {"HSE06": 6.85, "DD-r²SCAN": 8.08, "HISS": 7.65, "r²SCAN": 6.14}, "barrier_on_the_curves_eV": {"HSE06": "over 2.5", "DD-r²SCAN": "over 2.5", "HISS": "over 2.5", "r²SCAN": "over 2.5"}, "Marcus's_barrier_eV": {"HSE06": "over 2.5", "DD-r²SCAN": "over 2.5", "HISS": "over 2.5", "r²SCAN": "over 2.5"}, "emitted_light_eV": {"HSE06": 5.14, "DD-r²SCAN": 6.32, "HISS": 5.85, "r²SCAN": 4.47}, "its_width_at_0_K_eV": {"HSE06": 0.63, "DD-r²SCAN": 0.63, "HISS": 0.63, "r²SCAN": 0.58}, "doubts_on_the_cross_section": "In HSE06 the capture releases over three times its relaxation energy, where one vibration gives far too little, and other routes usually take over. An attractive centre often captures much faster through its hydrogen-like states.", "direct_multiphonon_cross_section_at_300_K_cm²": {"HSE06": "under 1e-24"}, "in_HSE06": {"coupling_eV_per_u½Å": 0.046, "coupling_taken_at": "Hf_Al–H_i(-1)", "Sommerfeld_factor_at_300_K": 31.0}}, "agreement_between_methods": {"the_level_lies": {"in the gap's upper half": "HSE06, DD-r²SCAN, HISS and r²SCAN"}, "the_lower_barrier_on_the_curves_is": {"the electron's": "HSE06, DD-r²SCAN, HISS and r²SCAN"}, "the_electron's_capture_is": {"not inverted": "HSE06, DD-r²SCAN, HISS and r²SCAN"}, "the_hole's_capture_is": {"inverted": "HSE06, DD-r²SCAN, HISS and r²SCAN"}, "range_of_λ_among_the_hybrids_as_percent_of_its_mean": 15}, "atoms_in_HSE06": {"orbital_that_takes_the_carrier": "By Löwdin's projections at x = 0.5 and one k-point, which can make like atoms differ, it has 47% on Hf1 (mostly d), 20% on Al1 (mostly s) and 6% on O5 (mostly p), and 0% on the half of the atoms that is furthest from the defect.", "bonds_and_near_distances_that_change_most_Å_from_-1_to_-2": ["Al5–O1 2.662 → 1.919", "Al1–H1 1.737 → 2.158", "Al2–H1 2.047 → 1.649", "Al5–O9 2.047 → 2.392", "Al5–O10 2.023 → 2.327", "Al1–O5 2.233 → 2.483"], "columns": "atom | place at x = 0, in Å from the defect's middle | move to x = 1, in Å | moments at x = 0 and 1, in μB | Bader charges likewise", "nearest_atoms": ["H1 | -0.40 -0.40 -0.71 | -0.35 -0.15 0.23 | 0.04 0.00 | -0.79 -0.69", "Hf1 | 0.40 0.40 0.71 | -0.07 0.06 -0.09 | 0.48 0.00 | 2.21 1.68", "Al1 | 0.51 0.48 -1.90 | -0.10 0.05 -0.05 | 0.11 0.00 | 2.49 2.20", "O1 | -1.53 0.88 0.17 | -0.09 0.16 0.36 | 0.04 0.00 | -1.61 -1.64", "O2 | -0.20 -1.04 -2.63 | -0.02 -0.03 0.04 | 0.00 0.00 | -1.73 -1.75", "Al2 | -1.96 -0.89 0.53 | 0.01 -0.06 0.05 | 0.04 0.00 | 2.57 2.56", "O3 | 1.54 -0.97 -0.40 | -0.12 -0.03 0.04 | 0.04 0.00 | -1.63 -1.62", "O4 | -0.56 -1.03 1.92 | -0.01 0.00 0.01 | 0.05 0.00 | -1.67 -1.68", "Al3 | 0.50 -2.25 -1.16 | -0.03 -0.04 0.00 | 0.01 0.00 | 2.59 2.59", "O5 | 1.30 1.95 -0.41 | 0.14 0.08 0.17 | 0.07 0.00 | -1.66 -1.64", "O6 | -0.24 2.10 1.89 | 0.11 0.05 0.03 | 0.01 0.00 | -1.66 -1.67", "O7 | 2.26 0.34 1.85 | -0.03 0.00 -0.01 | 0.01 0.00 | -1.66 -1.67", "O8 | -1.20 -2.43 -0.33 | 0.01 -0.12 0.02 | 0.02 0.00 | -1.73 -1.73", "Al4 | -1.99 1.94 -1.12 | 0.14 -0.10 0.07 | 0.01 0.00 | 2.58 2.55", "Al5 | -1.91 1.83 2.63 | 0.05 -0.12 -0.32 | 0.00 0.00 | 2.59 2.59", "O9 | -1.18 3.13 4.02 | 0.03 0.04 0.03 | 0.00 0.00 | -1.72 -1.72", "O10 | -3.36 1.87 4.03 | -0.03 0.00 0.02 | 0.00 0.00 | -1.73 -1.72"]}, "curves_in_HSE06": {"columns": "x | Q in u½Å | the cell's energy in eV above its own minimum, of Hf_Al–H_i(-1) | of Hf_Al–H_i(-2). Brackets mark a point that the curve leaves out, as one charge's electrons are changing their state there or before it, and a dash one that wasn't obtained.", "points": ["-0.94 | -3.74 | 2.648 | –", "-0.74 | -2.94 | 1.445 | (3.806)", "-0.53 | -2.10 | 0.644 | (2.900)", "-0.32 | -1.28 | 0.208 | 2.259", "0.00 | 0.00 | 0.000 | 1.463", "0.25 | 0.99 | 0.090 | 0.959", "0.50 | 1.98 | 0.326 | 0.521", "0.75 | 2.97 | 0.707 | 0.165", "1.00 | 3.97 | 1.315 | 0.000", "1.25 | 4.94 | 2.371 | 0.282", "1.35 | 5.34 | 3.035 | 0.634", "1.48 | 5.87 | 4.275 | 1.461", "1.60 | 6.33 | 5.846 | 2.677"]}, "host_crystal": {"primitive_cell_Å": ["-4.7596 0.0000 0.0000", "2.3798 -4.1219 0.0000", "-2.3798 1.3740 4.3321"], "supercell_matrix": [[-2, -3, -1], [0, 2, -1], [3, 0, -1]], "nearest_image_Å": 12.7, "means_over_directions_in_r²SCAN": {"optical_permittivity": 3.1, "static_permittivity": 10.1, "mean_longitudinal_optical_phonon_meV": 108}, "masses_of_one_band_and_valley_in_HSE06": {"electron": {"density_of_states": 0.38, "harmonic_mean": 0.38}, "hole": {"density_of_states": 2.1, "harmonic_mean": 0.9}}}, "notes_on_the_results": {"notes_with_values_in_HSE06_unless_they_name_another_method": ["This Hf_Al–H_i(-1) lies 1.07 eV above the lowest that was found at that charge, and so is metastable. The level between the two charges' lowest states is at 7.92 eV from the valence band's edge.", "In DD-r²SCAN, HISS and r²SCAN an atom ended over 0.25 Å from its start, so the values are for another structure than HSE06's.", "In DD-r²SCAN, HISS and r²SCAN an atom moves by over 0.6 Å, so one straight vibration describes the change only roughly."]}, "run_times": ["HSE06 relaxation and search for lower electronic states in our DFT code, 4 runs (191 atoms): 32 to 57 s each on one H100.", "HSE06 in our DFT code: both charges' relaxations, the points of both curves, and the searches for lower electronic states (191 atoms): 162 s on one H100.", "HSE06 relaxation of the perfect supercell, and band edges in the primitive cell, in our DFT code (190 atoms): 22 s on one H200.", "HSE06 electron–phonon couplings with the band edges in our DFT code (191 atoms): 118 s on one H100.", "DD-r²SCAN in our DFT code: both charges' relaxations, the points of both curves, and the searches for lower electronic states (191 atoms): 285 s on one H100.", "DD-r²SCAN relaxation of the perfect supercell, and band edges in the primitive cell, in our DFT code (190 atoms): 14 s on one H200.", "HISS in our DFT code: both charges' relaxations, the points of both curves, and the searches for lower electronic states (191 atoms): 278 s on one H100.", "HISS relaxation of the perfect supercell, and band edges in the primitive cell, in our DFT code (190 atoms): 28 s on one H200.", "r²SCAN in our DFT code: both charges' relaxations, the points of both curves, and the searches for lower electronic states (191 atoms): 999 s on 32 vCPUs (AMD EPYC 9755).", "r²SCAN relaxation of the perfect supercell, and band edges in the primitive cell, in our DFT code (190 atoms): 12 s on 32 vCPUs (AMD EPYC)."]}